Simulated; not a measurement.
{"formula": "Nb12InSb3", "space_group": "Pmmm", "property": "Bader charges", "method": {"name": "r²SCAN, with Bader's analysis of the density", "program": "our DFT code", "known_error": "In our tests on over 100 crystals, our DFT code's and VASP's mean charges of an element differed by 0.01 e in the median, and by about 0.3 e at most, in perchlorates, where our DFT code's match a calculation with all the electrons."}, "notes": ["Sites are numbered by element in the order of the structure's list, and are given only where an element's atoms differ by 0.05 e or more.", "A Bader charge is not an oxidation state: in a salt it's usually smaller, and in an alloy it also counts how the atoms share the space.", "Our own script averages the atoms' charges, and gives any maximum of the density on a bond between two like atoms of a non-metal or metalloid to those atoms.", "Electrons between the atoms, as in an electride, count as an atom's unless the density has a maximum there.", "The values leave out spin–orbit coupling."], "values": {"mean_charges_e": {"Nb": 0.35, "In": -0.79, "Sb": -1.15}, "charges_of_unlike_sites_e": {"Nb1": 0.33, "Nb2": 0.38, "Nb3": 0.34, "Nb4": 0.36, "Nb5": 0.35}, "mean_basin_volumes_Å3": {"Nb": 17.1, "In": 20.7, "Sb": 23.3}}, "structure": {"cell": {"a": 5.293, "b": 5.29, "c": 10.573}, "sites": [["Nb", "2i", 0.2479, 0, 0], ["Nb", "2j", 0.2484, 0, 0.5], ["Nb", "2r", 0, 0.5, 0.1256], ["Nb", "2r", 0, 0.5, 0.374], ["Nb", "4v", 0.5, 0.2467, 0.2519], ["In", "1f", 0.5, 0.5, 0], ["Sb", "1h", 0.5, 0.5, 0.5], ["Sb", "2q", 0, 0, 0.2495]], "relaxed_in": "r²SCAN", "starting_structure": "a calculated one, made by putting other elements into a structure from the Materials Project or the Crystallography Open Database and relaxing it with the learned potential PET-OMat"}, "ground_state": {"method": "r²SCAN", "program": "our DFT code", "energy_above_hull_meV_per_atom": 14, "magnetic_order": "none"}, "run_times": {"this_property": ["Our DFT code, r²SCAN single point with Bader charges (16 atoms, 294 k-points): 26 s on 16 vCPUs (Intel Xeon)."]}}